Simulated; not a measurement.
{"formula": "AgCuInCl6", "space_group": "C2", "property": "effective masses", "method": {"name": "r²SCAN without spin–orbit coupling or phonons, as the bare bands' conductivity masses, averaged over each edge's carriers at 300 K", "program": "The DFT code and BoltzTraP2 26.3.1", "known_error": "We have no test on magnets, whose masses depend strongly on the functional."}, "notes": ["A carrier's mass is the harmonic mean over directions.", "The distance to the next band is the least at one k-point, among the states within 0.1 eV of the edge.", "A density-of-states mass is that of one band with both spins which would hold as many carriers.", "Spin–orbit coupling on its heavy atoms can change the masses markedly.", "The moments are held in their order, which a real crystal may have lost at 300 K. Another order, even of nearly the same energy, can halve or double a heavy mass.", "Coordinates of k are in the reciprocal axes of the conventional cell.", "The remaining notes are on the crystal's structure and ground state.", "r²SCAN binds monovalent Cu in halides too weakly against divalent Cu and the metal, by 0.3 to 0.5 eV for each Cu atom in our tests against measurement. So it makes the real CuCl, CuBr and CuI unstable, and halides with less Cu too stable.", "r²SCAN can choose the wrong magnetic order, or give one to a crystal that really has none."], "caution": "Some of these results are doubtful; see the notes after them.", "values": {"electron_mass_mₑ": 2.9, "electron_masses_by_direction_mₑ": {"at 4° from [101]": 1.4, "at 2° from [10−1]": 4.5, "along b": 8.6}, "electron_density_of_states_mass_mₑ": 3.2, "effective_density_of_conduction_states_at_300_K_per_cm3": 1.4e+20, "conduction_bottom_at": "near k = (0.6, 0, 0.46)", "distance_to_the_next_conduction_band_of_its_spin_eV": 2.23, "distance_to_the_conduction_bottom_of_the_other_spin_eV": 1.99, "hole_mass_mₑ": 1.3, "hole_masses_by_direction_mₑ": {"at 15° from [10−1]": 0.67, "along b": 1.7, "at 13° from [101]": 4.0}, "hole_density_of_states_mass_mₑ": 0.91, "effective_density_of_valence_states_at_300_K_per_cm3": 2.2e+19, "valence_top_at": "zone-boundary point k = (0, 0, 0.5)", "distance_to_the_next_valence_band_of_its_spin_eV": 0.56, "distance_to_the_valence_top_of_the_other_spin_eV": 0.24}, "structure": {"cell": {"a": 6.201, "b": 11.249, "c": 5.993, "beta": 90.59}, "sites": [["Ag", "2a", 0, 0, 0], ["Cu", "2b", 0, 0.6686, 0.5], ["In", "2b", 0, 0.3384, 0.5], ["Cl", "4c", 0.155, 0.5017, 0.2633], ["Cl", "4c", 0.176, 0.8187, 0.2539], ["Cl", "4c", 0.1965, 0.1733, 0.278]], "relaxed_in": "r²SCAN", "starting_structure": "a calculated one from the Alexandria database"}, "ground_state": {"method": "r²SCAN", "program": "dft", "energy_above_hull_meV_per_atom": 29, "magnetic_order": "ferromagnetic", "kind_of_order_is_decided_in_this_method": false}, "notes_on_the_results": {"notes": ["The gap of these bands, 0.18 eV, is well under HSE06's, 1.73, but HSE06 can overstate the gaps of such compounds, so either may be the nearer.", "The remaining notes are on the crystal's structure and ground state.", "The crystal's relaxation began in space group P312 with 9 atoms in the primitive cell, and didn't keep that symmetry.", "The magnetic order is undecided, since the lowest states are too close to rank with confidence.", "Without a U, the gap in r²SCAN of a compound with moments on an open d shell can be several times too narrow."]}, "run_times": {"this_property": ["r²SCAN single point with band energies, 6 runs (9 atoms, 192 k-points, spin-polarised): from 16 s (bands at 1 k-point) to 92 s (bands at 320 k-points) on 16 vCPUs (Intel Xeon), summing to 5.6 min.", "BoltzTraP2, band interpolation and Boltzmann transport (9 atoms, 4 bands, 593 irreducible k-points): 6 s on 4 vCPUs (Intel Xeon).", "Together these used 90 vCPU-minutes."]}}